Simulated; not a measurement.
{"formula": "TiBr4", "space_group": "Pa-3", "property": "relaxed structure and ground state", "method": {"name": "PBEsol", "program": "dft", "in_general": "The crystal is relaxed with density functional theory in a plane-wave PAW code, using PBEsol, a GGA functional, with spin. DFT starts from a learned potential's guess (PET-MAD or PET-OMat) where that lies near the starting structure, and from the starting structure too where the guess goes far. A few collinear magnetic orders are tried wherever a moment survives, and the relaxation keeps the starting symmetry unless such an order lowers it. All this is at 0 K, for perfectly ordered crystals, without zero-point energy, spin–orbit coupling, a Hubbard U or long-range dispersion forces."}, "structure": {"cell": {"a": 11.401}, "sites": [["Ti", "8c", 0.1305, 0.1305, 0.1305], ["Br", "8c", 0.2477, 0.2477, 0.2477], ["Br", "24d", 0.0104, 0.2475, 0.0161]], "relaxed_in": "PBEsol", "starting_structure": "a measured one from the Crystallography Open Database", "before_relaxation": {"space_group": "Pa-3", "cell": {"a": 11.258}, "sites": [["Ti", "8c", 0.1311, 0.1311, 0.1311], ["Br", "8c", 0.248, 0.248, 0.248], ["Br", "24d", 0.0094, 0.2482, 0.0165]]}}, "values": {"volume_Å3_per_atom": 37.05, "density_g_per_cm3": 3.29, "formation_energy_eV_per_atom": -1.157, "band_gap_eV": 2.76, "least_direct_gap_eV": 2.76, "magnetic_order": "none"}, "measured": ["Measured at an unlisted temperature: a = 11.258 Å (Zhurnal Neorganicheskoi Khimii 35, 882, 1990; COD 1535632). The relaxed volume is 3.9% larger. In the measured cell, the relaxed fractional coordinates put every atom within 0.02 Å of its measured place."], "notes_on_the_results": {"notes": ["Relaxed TiBr₄: space group Pa-3, 40 atoms in the primitive cell, 37.05 Å³ per atom, 3.29 g/cm³", "Neighbours: Ti has 4 Br at 2.31 Å [TiBr₄ tetrahedron]. Br1 has 1 Ti at 2.31 Å. Br2 has 1 Ti at 2.31 Å.", "The strongest bonds, judged by their lengths, form separate TiBr₄ groups, and the shortest contact between those is Br–Br at 4.03 Å.", "Formation energy: −1.157 eV per atom, from ω-Ti (space group P6/mmm; PBEsol puts this form 14 meV per atom lower than hcp Ti) and solid Br₂ (space group Cmce).", "Magnetism: no moments survive from a start with parallel spins.", "Band gap (PBEsol): 2.76 eV, direct, at Γ."]}, "run_times": {"this_calculation": ["The learned potential PET-MAD, first guess at the structure, which DFT may not use (40 atoms): 17 s on 4 vCPUs (AMD EPYC).", "PBEsol single point (40 atoms, 2×2×2 k-mesh, spin-polarised): 24 s on 4 vCPUs (AMD EPYC).", "PBEsol relaxation, 2 runs (40 atoms): 8 s (32 k-points, 2 steps) and 14 s (2×2×2 k-mesh, 6 steps) on 16 vCPUs (AMD EPYC).", "PBEsol single point with band energies (40 atoms, 2×2×2 k-mesh, bands at 18 k-points): 13 s on 16 vCPUs (AMD EPYC).", "PBEsol single point with band energies (40 atoms, 2×2×2 k-mesh, bands at 2 k-points): 12 s on 4 vCPUs (AMD EPYC).", "Together these used 13 vCPU-minutes."]}}